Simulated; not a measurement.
{"formula": "Sc4CoCu", "space_group": "P4/mmm", "property": "relaxed structure and formation energy", "method": {"name": "r²SCAN", "program": "dft", "known_error": "On magnetic metals in our tests, it missed measured formation enthalpies by 0.08 eV per atom and volumes by 2% on average. Its competing phases and elements may have used any of our builds. Put on one zero, their energies agreed within 0.13 meV per atom in nine of ten, but about one magnetic run in fifty ended in another state."}, "notes": ["A learned potential took the relaxation's first steps, and DFT finished it. No distortion of lower symmetry was looked for, except any that an order of spins or orbitals brings, so the crystal may be unstable against one.", "The hull is built from a list of measured and predicted phases of these elements, in the same method. Most of those were relaxed by a learned potential and then loosely by DFT, which in a few left the potential's cell as it was.", "In our tests the cohesive energies of 22 transition metals missed by 0.4 eV per atom on average, and a compound carries its elements' errors in proportion.", "The states at the Fermi level are averaged over about 0.1 eV.", "A label such as Sc1 counts that element's sites, in the structure's order.", "The formation energy is relative to hcp Sc (ferromagnetic in r²SCAN, unlike the real metal; the moments lower that metal by about 40 meV per Sc atom), ferromagnetic fcc Co (lower in r²SCAN than its usual form) and fcc Cu.", "Our list of phases has no other structure of this formula, so none was compared.", "r²SCAN puts the magnetic metals Cr, Fe and Co too low in energy beside many of their compounds, so one that has been made can seem unstable, most of all where that element is among its competing phases. In our tests, the formation energies of CoSb, Co₂P, Zr₂Co, HfCo₂, FeGe, FeSi and Cr₃Si lay about 0.1 to 0.2 eV per atom above measured ones, but those of Pt's alloys with Cr or Fe (CrPt₃, FePt, FePt₃ and Fe₃Pt) lay about as far below.", "r²SCAN can give a metal moments that are too large, or that the real one lacks, and can choose the wrong order."], "structure": {"cell": {"a": 3.196, "c": 11.497}, "sites": [["Sc", "2g", 0, 0, 0.36], ["Sc", "2h", 0.5, 0.5, 0.1316], ["Co", "1a", 0, 0, 0], ["Cu", "1d", 0.5, 0.5, 0.5]], "relaxed_in": "r²SCAN", "before_relaxation": {"source": "a calculated one from the Alexandria database", "space_group": "P4/mmm", "cell": {"a": 3.19, "c": 11.475}, "sites": [["Sc", "2g", 0, 0, 0.3564], ["Sc", "2h", 0.5, 0.5, 0.1314], ["Co", "1a", 0, 0, 0], ["Cu", "1d", 0.5, 0.5, 0.5]]}}, "values": {"formation_energy_eV_per_atom": -0.181, "energy_above_hull_meV_per_atom": 20, "cohesive_energy_eV_per_atom": 4.3, "band_gap_eV": 0.0, "states_at_fermi_level_per_eV_per_atom": 0.62, "unenhanced_sommerfeld_coefficient_mJ_per_K2_per_mol_of_atoms": 1.45, "density_g_per_cm3": 4.28, "volume_Å3_per_atom": 19.57, "magnetic_order": "antiferromagnetic", "kind_of_order_is_decided_in_this_method": true, "net_moment_μB_per_formula_unit": 0.0, "dimensions_of_bonding": 3, "is_polar": false, "nearest_neighbours_Å": {"Sc–Co": 2.72, "Sc–Cu": 2.77}, "neighbours": {"Sc1": "4 Cu at 2.77 Å and 9 Sc (4 at 3.20, 1 at 3.22 and 4 at 3.46 Å)", "Sc2": "4 Co at 2.72 Å and 9 Sc (1 at 3.03, 4 at 3.20 and 4 at 3.46 Å)", "Co": "8 Sc at 2.72 Å [cube]", "Cu": "8 Sc at 2.77 Å and 4 Cu at 3.20 Å"}, "shortest_distances_of_other_pairs_Å": {"Co–Co": 3.2}, "lowest_mixture_of_other_formulas": [{"formula": "Sc2Cu", "space_group": "Pnma", "share_of_atoms": 0.5, "formation_energy_eV_per_atom": -0.205, "structure_is_by_analogy": true}, {"formula": "ScCo", "space_group": "Pm-3m", "share_of_atoms": 0.333, "formation_energy_eV_per_atom": -0.295, "structure_is_from": "the Materials Project"}, {"formula": "Sc", "share_of_atoms": 0.167}], "energy_above_that_mixture_meV_per_atom": 20}, "run_times": {"relaxation_and_ground_state": ["The learned potential PET-OMat, first guess at the structure, which DFT may not use (6 atoms): 9 s on 4 vCPUs (Intel Xeon).", "r²SCAN single point, 11 runs: from 8 s (6 atoms, 392 k-points, light settings) to 27 s (6 atoms, 968 k-points, spin-polarised) on 4 vCPUs, summing to 3.3 min.", "r²SCAN single point, 5 runs (spin-polarised): from 15 s (12 atoms, 200 k-points, light settings) to 28 s (24 atoms, 144 k-points, light settings) on 16 vCPUs, summing to 1.9 min.", "r²SCAN relaxation, 2 runs (spin-polarised): 27 s (6 atoms, 324 k-points, 5 steps) and 30 s (12 atoms, 484 k-points, 4 steps) on 16 vCPUs.", "r²SCAN single point with band energies (12 atoms, 484 k-points, bands at 120 k-points, spin-polarised): 28 s on 16 vCPUs (AMD EPYC).", "Together these used 67 vCPU-minutes."]}}